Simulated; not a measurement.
{"formula": "CuMn4O8", "space_group": "C2/m", "property": "magnetic ground state among collinear orders", "method": {"name": "r²SCAN+U (U = 1.7 eV on Mn)", "program": "dft", "known_error": "On oxides and halides with a U in our tests, it told rightly whether a magnet has a net moment or is an antiferromagnet in 158 of 184, missed measured ordered moments by 0.3 μB on average, and gave an order to 10 of 11 that really have none. Its competing phases and elements may have used any of our builds. Put on one zero, their energies agreed within 0.13 meV per atom in nine of ten, but about one magnetic run in fifty ended in another state."}, "notes": ["The moments are spins alone, and a site's is that within a sphere whose radius is about 0.4 of its atom's shortest bond.", "A label such as Mn1 counts that element's sites, in the structure's order.", "r²SCAN binds monovalent Cu in oxides too weakly against divalent Cu and the metal, by about 0.1 eV for each Cu atom in our test against measurement. So it makes Cu₂O unstable against CuO and Cu, though the real one is stable."], "caution": "Some of these results are doubtful; see the notes after them.", "values": {"magnetic_order": "ferrimagnetic", "kind_of_order_is_decided_in_this_method": true, "net_moment_μB_per_formula_unit": 13.0, "magnetisation_T": 1.0, "site_moments_μB": {"Cu": -0.62, "Mn1": 3.33, "Mn2": 2.68, "O1": -0.04, "O2": -0.05, "O3": -0.07}, "list_of_orders": [{"order": "the ground state's order (spins opposed in all of the Cu–Mn2 pairs at 2.69 Å, none of the Mn1–Mn1 pairs at 2.83 Å, none at 2.85 Å, all of the Cu–Mn2 pairs at 3.69 Å and none of the Mn2–Mn2 pairs at 5.37 Å)", "energy_meV_per_magnetic_atom": -33}, {"order": "spins opposed in all of the Cu–Mn2 pairs at 2.69 Å, none of the Mn1–Mn1 pairs at 2.83 Å, all at 2.85 Å, half of the Cu–Mn2 pairs at 3.69 Å and none of the Mn2–Mn2 pairs at 5.37 Å", "energy_meV_per_magnetic_atom": -21}, {"order": "spins opposed in half of the Cu–Mn2 pairs at 2.69 Å, none of the Mn1–Mn1 pairs at 2.83 Å, none at 2.85 Å, half of the Cu–Mn2 pairs at 3.69 Å and half of the Mn2–Mn2 pairs at 5.37 Å", "energy_meV_per_magnetic_atom": -16.8}, {"order": "parallel spins", "energy_meV_per_magnetic_atom": 0}]}, "structure": {"cell": {"a": 9.96, "b": 5.67, "c": 7.147, "beta": 131.35}, "sites": [["Cu", "2a", 0, 0, 0], ["Mn", "4h", 0, 0.2494, 0.5], ["Mn", "4i", 0.2642, 0, 0.9917], ["O", "4i", 0.1747, 0, 0.6652], ["O", "4i", 0.332, 0, 0.3173], ["O", "8j", 0.0844, 0.2278, 0.8887]], "relaxed_in": "r²SCAN+U (U = 1.7 eV on Mn)", "starting_structure": "a calculated one from the Alexandria database"}, "ground_state": {"method": "r²SCAN+U", "program": "dft", "energy_above_hull_meV_per_atom": 53}, "notes_on_the_results": {"notes": ["By their coarse meshes of k-points, the list's energies can be several meV off.", "The crystal lies 53 meV per atom above another structure of this formula, one from our own calculations in space group Pmn2_1.", "Spins are opposed in all of the Cu–Mn2 pairs at 2.67 Å and in none of the Mn1–Mn1 pairs at 2.83 Å.", "This is the lowest state found from 34 collinear starts. The list's distances and energies, per Cu or Mn atom, are from rougher runs with fewer k-points, on the structure relaxed from parallel spins. With the two compared states relaxed and with the full k-points, this state lies 40 meV per Cu or Mn atom below parallel spins. The list leaves out further states, from −14.7 up.", "The electrons with a U may settle in several states, and this is the lowest that a search found in this cell.", "The crystal has moments on Cu, which has no U, and in our tests on such compounds the gap in r²SCAN+U was typically a third of HSE06's."]}}